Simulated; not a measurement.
{"formula": "NpHI2", "space_group": "Cm", "property": "magnetic ground state among collinear orders", "method": {"name": "r²SCAN+rVV10", "program": "dft", "known_error": "On compounds of Ce, Yb and the actinides in our tests, it told rightly whether a magnet has a net moment or is an antiferromagnet in 29 of 41, and gave moments to 30 of 43 that have no magnetic order."}, "notes": ["The moments are spins alone, and a site's is that within a sphere whose radius is about 0.4 of its atom's shortest bond.", "The values with spin–orbit coupling rest on a further run, with no atom moved and the spins started along c. All the others leave it out. A small change in an actinide's spin doesn't show that the coupling matters little.", "A partly filled 5f shell has several states in r²SCAN, and a calculation can end in one that is up to 0.1 eV per atom above the lowest, with another gap and another ranking of the magnetic orders.", "The moments on neptunium are the spins alone, without the orbital moment, which opposes the spin and is usually as large or larger. The real moments on neptunium, and their order, may be quite different, or they may vanish.", "r²SCAN puts the filled 5f levels of neptunium too high and the empty ones too low, so the real gap may be much wider than r²SCAN's, as it was by 1.5 to 2 eV in our tests of three dioxides.", "With spin–orbit coupling a gap in r²SCAN+rVV10 is usually too narrow, so it needn't be nearer the real one than the gap without.", "The nearest spins form triangles, whose three spins can't all be opposed. So a non-collinear order, which this search leaves out, may be lower."], "caution": "Some of these results are doubtful; see the notes after them.", "structure": {"cell": {"a": 7.096, "b": 4.082, "c": 8.118, "beta": 106.84}, "sites": [["Np", "2a", 0, 0, 0], ["H", "2a", 0.3345, 0, 0.9994], ["I", "2a", 0.5713, 0, 0.7213], ["I", "2a", 0.7559, 0, 0.2785]], "relaxed_in": "r²SCAN+rVV10", "starting_structure": "a calculated one from the Alexandria database"}, "values": {"magnetic_order": "antiferromagnetic", "kind_of_order_is_decided_in_this_method": false, "net_moment_μB_per_formula_unit": 0.0, "site_moments_μB": {"Np": [3.4, -3.4]}, "with_spin_orbit": {"sizes_of_spin_moments_μB": {"Np": 3.26}}, "without_it_on_the_same_k_points": {"sizes_of_spin_moments_μB": {"Np": 3.4}}, "list_of_orders": [{"order": "parallel spins", "energy_meV_per_magnetic_atom": 0}, {"order": "spins opposed in none of the Np–Np pairs at 4.09 Å, none at 7.09 Å and all at 8.11 Å", "energy_meV_per_magnetic_atom": 0.5}, {"order": "the ground state's order (spins opposed in 2/3 of the Np–Np pairs at 4.09 Å, 1/3 at 7.09 Å and 1/3 at 8.11 Å)", "energy_meV_per_magnetic_atom": 1.2}, {"order": "spins opposed in 2/3 of the Np–Np pairs at 4.09 Å, 2/3 at 7.09 Å and 1/3 at 8.11 Å", "energy_meV_per_magnetic_atom": 1.2}]}, "ground_state": {"method": "r²SCAN+rVV10", "program": "dft", "energy_above_hull_meV_per_atom": 0}, "notes_on_the_results": {"notes": ["The lowest orders lie so close that the rougher and the final runs rank them differently, so the kind of order isn't decided.", "By their coarse meshes of k-points, the list's energies can be several meV off.", "The crystal's structure is within 0.1 Å of space group R3m.", "Spins are opposed in 2/3 of the Np–Np pairs at 4.09 Å. The spins form (010) layers 2.0 Å apart, two up and two down.", "This is the lowest state found from five collinear starts. The list's distances and energies, per Np, are from rougher runs with fewer k-points, on the structure relaxed from parallel spins. With the two compared states relaxed and with the full k-points, this state lies 0.9 meV per Np below parallel spins. The list leaves out further states, from +1.3 up."]}}